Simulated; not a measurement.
{"formula": "MgAl2O4", "space_group": "Fd-3m", "property": "an insulator's gap by self-consistent GW, with excitons in the screening", "method": {"name": "QSGW with the vertex, starting from the crystal as relaxed in r²SCAN", "program": "VASP 6.6.1; our DFT code", "as_run": ["QSGW with the vertex, by VASP on top of our DFT code's G₀W₀, on the structure that r²SCAN relaxed in our DFT code, without spin–orbit coupling or phonons. Starting from HSE06, the levels and orbitals are iterated in both G and the screening, first plainly and then with the attraction between electrons and holes in the screening."], "by_quantity": ["band gap, least direct gap: QSGW with the vertex"], "in_general": "Quasiparticle self-consistent GW, with a vertex that adds the attraction between electrons and holes to its screening, and so removes most of plain QSGW's excess. A like method missed measured gaps by 0.3 eV on average over 101 crystals (Großmann and colleagues, 2025). Spin–orbit coupling and phonons, which both narrow gaps, are left out. Our DFT code calculates the first step and VASP the further cycles. Our own scripts extrapolate the first step in plane waves and k-points, add the cycles' change, corrected for their coarse mesh, and interpolate onto denser bands.", "caveats": ["The vertex's step is from 8 k-points, with 32 filled bands and 39 empty ones. The numerical error is about ±0.35 eV, its largest part from the vertex's bands and cycles."]}, "notes": ["QSGW with the vertex, by VASP on top of our DFT code's G₀W₀, on the structure that r²SCAN relaxed in our DFT code, without spin–orbit coupling or phonons. Starting from HSE06, the levels and orbitals are iterated in both G and the screening, first plainly and then with the attraction between electrons and holes in the screening.", "The attraction between electrons and holes makes the electrons screen more strongly, and that is what narrows the gap."], "caution": "Some of these results are doubtful; see the notes after them.", "structure": {"origin_choice": 2, "cell": {"a": 8.084}, "sites": [["Mg", "8a", 0.125, 0.125, 0.125], ["Al", "16d", 0.5, 0.5, 0.5], ["O", "32e", 0.2636, 0.2636, 0.2636]], "relaxed_in": "r²SCAN", "starting_structure": "a measured one from the Crystallography Open Database"}, "values": {"band_gap_by_QSGW_with_the_vertex_in_eV": 9.52, "least_direct_gap_by_QSGW_with_the_vertex_in_eV": 9.52}, "notes_on_the_results": {"notes": ["Band gap by QSGW with the vertex: 9.52 eV, direct, at Γ. Other k-points, in another valley or along a flat band, lie so near an edge in energy that whether the gap is direct is too close to tell.", "Between the two edge states HSE06 gives a gap of 7.19 eV, one step of GW from it gives 9.13, QSGW gives 10.26 and QSGW with the vertex gives 9.52."], "on_the_method": {"uncertainty_of_the_calculation": {"band gap": "0.35 eV"}}}, "run_times": {"this_calculation": ["Our DFT code, G₀W₀@HSE06 quasiparticle energies with their ground state, 2 runs (14 atoms, 340 bands, 100 eV screening cutoff): 49 s (16 k-points) and 3.0 min (4×4×4 k-mesh) on 4 vCPUs (Intel Xeon).", "Our DFT code, G₀W₀@r²SCAN quasiparticle energies with their ground state, 3 runs (14 atoms, 4 k-points): from 8 s (340 bands, 100 eV screening cutoff) to 2.0 min (1,313 bands, 260 eV screening cutoff) on 4 vCPUs (Intel Xeon), summing to 2.7 min.", "Our DFT code, G₀W₀@r²SCAN quasiparticle energies with their ground state (14 atoms, 4 k-points, 2,455 bands, 400 eV screening cutoff): 3.4 min on 16 vCPUs (Intel Xeon).", "Our DFT code, r²SCAN single point with band energies (14 atoms, 4×4×4 k-mesh, bands at 4 k-points): 2 s on 4 vCPUs (Intel Xeon)."]}}